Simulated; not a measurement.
{"formula": "AgZn2", "space_group": "Cmcm", "property": "plasma frequency and Fermi velocity", "method": {"name": "r²SCAN", "program": "The DFT code and BoltzTraP2 26.3.1", "known_error": "In our tests on 28 metals, its plasma frequencies missed the measured ones by 13% in the median and were mostly too high, most of all in the magnets Fe and FeSn, at 1.7 and 2.6 times the measured."}, "notes": ["BoltzTraP2 interpolated the bands from 348 irreducible k-points. The sums over the Fermi surface are at 300 K, without spin–orbit coupling. The plasma frequency is Drude's, unscreened. All electrons are taken to have one mean free path λ, which isn't calculated. Correlations that make electrons heavier are left out."], "structure": {"cell": {"a": 8.569, "b": 4.776, "c": 4.416}, "sites": [["Ag", "4c", 0, 0.1896, 0.25], ["Zn", "8g", 0.1739, 0.6707, 0.25]], "relaxed_in": "r²SCAN", "starting_structure": "a calculated one from the Alexandria database"}, "values": {"plasma_frequency_eV": 8.4, "rms_fermi_velocity_1e5_m_per_s": 13.3, "resistivity_times_mean_free_path_1e-16_ohm_m2": 9.46, "lowest_plasma_frequency_eV": 7.59, "highest_plasma_frequency_eV": 8.81, "resistivity_times_mean_free_path_along_best_axis_1e-16_ohm_m2": 8.82, "resistivity_times_mean_free_path_along_worst_axis_1e-16_ohm_m2": 10.9}, "ground_state": {"method": "r²SCAN", "program": "dft", "energy_above_hull_meV_per_atom": 9, "magnetic_order": "none"}, "notes_on_the_results": {"notes": ["The plasma frequency is 8.81 eV along c, 8.75 along b and 7.59 along a, with a root mean square of 8.40. On their own k-mesh, these sums have 0.23 states per eV and atom at the Fermi level.", "The resistivity times λ is 8.82 × 10⁻¹⁶ Ω m² along c, 8.91 along b and 10.9 along a, with a harmonic mean of 9.46.", "The remaining notes are on the crystal's structure and ground state.", "The crystal lies 9 meV per atom above another structure of this formula, one built by analogy with a form of AgBe₂, in space group Fd-3m."]}, "run_times": {"this_property": ["r²SCAN single point with band energies, 2 runs (6 atoms, 504 k-points): 25 s (bands at 320 k-points) and 26 s (bands at 155 k-points) on 4 vCPUs.", "r²SCAN single point with band energies (6 atoms, 504 k-points, bands at 348 k-points): 8 s on 16 vCPUs (AMD EPYC).", "BoltzTraP2, band interpolation and Boltzmann transport, 2 runs (6 atoms, 4 bands): 7 s (155 irreducible k-points) and 7 s (348 irreducible k-points) on 4 vCPUs (AMD EPYC).", "Together these used 6.5 vCPU-minutes."]}}